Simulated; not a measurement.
{"formula": "MnPd6Bi", "space_group": "P4/mmm", "property": "relaxed structure and formation energy", "method": {"name": "r²SCAN", "program": "dft", "known_error": "On magnetic metals in our tests, it missed measured formation enthalpies by 0.08 eV per atom and volumes by 2% on average. Its competing phases and elements may have used any of our builds. Put on one zero, their energies agreed within 0.13 meV per atom in nine of ten, but about one magnetic run in fifty ended in another state."}, "notes": ["A learned potential took the relaxation's first steps, and DFT finished it. No distortion of lower symmetry was looked for, except any that an order of spins or orbitals brings, so the crystal may be unstable against one.", "The values with spin–orbit coupling rest on a further run, with no atom moved and the spins started along c. All the others leave it out. In our tests on four compounds of Pb, formation energies lay 0.12 eV per atom below measured enthalpies on average without the coupling, and 0.03 below with it.", "The hull is built from a list of measured and predicted phases of these elements, in the same method. Most of those were relaxed by a learned potential and then loosely by DFT, which in a few left the potential's cell as it was.", "In our tests the cohesive energies of 22 transition metals missed by 0.4 eV per atom on average, and a compound carries its elements' errors in proportion.", "Without spin–orbit coupling, which lowers free atoms of Tl, Pb, Bi and Po, the cohesive energy is too high.", "The states at the Fermi level are averaged over about 0.1 eV.", "A label such as Pd1 counts that element's sites, in the structure's order.", "The formation energy is relative to antiferromagnetic δ-Mn (lower in r²SCAN than its usual form), fcc Pd (ferromagnetic in r²SCAN, unlike the real metal; the moments lower that metal by about 10 meV per Pd atom) and rhombohedral Bi.", "Our list of phases has no other structure of this formula, so none was compared.", "r²SCAN can give a metal moments that are too large, or that the real one lacks, and can choose the wrong order."], "caution": "Some of these results are doubtful; see the notes after them.", "structure": {"cell": {"a": 4.011, "c": 7.973}, "sites": [["Mn", "1a", 0, 0, 0], ["Pd", "1c", 0.5, 0.5, 0], ["Pd", "1d", 0.5, 0.5, 0.5], ["Pd", "4i", 0, 0.5, 0.2378], ["Bi", "1b", 0, 0, 0.5]], "relaxed_in": "r²SCAN", "before_relaxation": {"source": "a calculated one from the Alexandria database", "space_group": "P4/mmm", "cell": {"a": 4.039, "c": 8.045}, "sites": [["Mn", "1a", 0, 0, 0], ["Pd", "1c", 0.5, 0.5, 0], ["Pd", "1d", 0.5, 0.5, 0.5], ["Pd", "4i", 0, 0.5, 0.237], ["Bi", "1b", 0, 0, 0.5]]}}, "values": {"formation_energy_eV_per_atom": -0.306, "energy_above_hull_meV_per_atom": 2, "cohesive_energy_eV_per_atom": 4.07, "band_gap_eV": 0.0, "states_at_fermi_level_per_eV_per_atom": 0.56, "unenhanced_sommerfeld_coefficient_mJ_per_K2_per_mol_of_atoms": 1.33, "density_g_per_cm3": 11.68, "volume_Å3_per_atom": 16.04, "magnetic_order": "ferromagnetic", "kind_of_order_is_decided_in_this_method": false, "net_moment_μB_per_formula_unit": 4.9, "formation_energy_with_spin_orbit_eV_per_atom": -0.277, "band_gap_with_spin_orbit_eV": 0.0, "states_at_fermi_level_with_spin_orbit_per_eV_per_atom": 0.55, "dimensions_of_bonding": 3, "is_polar": false, "nearest_neighbours_Å": {"Mn–Pd": 2.76, "Pd–Pd": 2.76, "Pd–Bi": 2.84}, "neighbours": {"Mn": "12 Pd (8 at 2.76 and 4 at 2.84 Å) [cuboctahedron]", "Pd1": "8 Pd at 2.76 Å and 4 Mn at 2.84 Å [cuboctahedron]", "Pd2": "4 Bi at 2.84 Å and 8 Pd at 2.90 Å [cuboctahedron]", "Pd3": "2 Mn at 2.76 Å, 8 Pd (2 at 2.76, 4 at 2.84 and 2 at 2.90 Å) and 2 Bi at 2.90 Å [cuboctahedron]", "Bi": "12 Pd (4 at 2.84 and 8 at 2.90 Å) [cuboctahedron]"}, "shortest_distances_of_other_pairs_Å": {"Mn–Bi": 3.99}, "lowest_mixture_of_other_formulas": [{"formula": "MnPd9Bi2", "space_group": "P4/mmm", "share_of_atoms": 0.75, "formation_energy_eV_per_atom": -0.29, "structure_is_from": "Alexandria"}, {"formula": "MnPd3", "space_group": "I4/mmm", "share_of_atoms": 0.25, "formation_energy_eV_per_atom": -0.364, "structure_is_from": "the Materials Project"}], "energy_above_that_mixture_meV_per_atom": 2}, "notes_on_the_results": {"notes": ["The relaxed crystal is itself among the listed phases, one from Alexandria.", "The magnetic order is undecided, since the lowest states are too close to rank with confidence."]}, "run_times": {"relaxation_and_ground_state": ["The learned potential PET-OMat, first guess at the structure, which DFT may not use (8 atoms): 6 s on 4 vCPUs (AMD EPYC).", "r²SCAN single point, 8 runs (spin-polarised): from 9 s (8 atoms, 64 k-points) to 59 s (16 atoms, 147 k-points, light settings) on 4 vCPUs, summing to 3.5 min.", "r²SCAN single point, 4 runs (spin-polarised): from 12 s (16 atoms, 144 k-points, light settings) to 36 s (32 atoms, 108 k-points, light settings) on 16 vCPUs (AMD EPYC), summing to 83 s.", "r²SCAN relaxation (8 atoms, 294 k-points, spin-polarised, 6 steps): 11 s on 16 vCPUs (AMD EPYC).", "r²SCAN single point with band energies (8 atoms, 648 k-points, bands at 160 k-points, spin-polarised): 17 s on 16 vCPUs (AMD EPYC).", "r²SCAN single point with density of states (8 atoms, 144 k-points, 1,152-point k-mesh for the density of states, spin-polarised): 12 s on 16 vCPUs (AMD EPYC).", "r²SCAN+SOC single point with density of states (8 atoms, 144 k-points, 1,152-point k-mesh for the density of states): 26 s on 16 vCPUs (AMD EPYC).", "Together these used 54 vCPU-minutes."]}}